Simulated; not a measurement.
{"formula": "Ti2Cr4Al3C3", "space_group": "C2/c", "property": "Bader charges", "method": {"name": "r²SCAN, with Bader's analysis of the density", "program": "our DFT code", "known_error": "In our tests on over 100 crystals, our DFT code's and VASP's mean charges of an element differed by 0.01 e in the median, and by about 0.3 e at most, in perchlorates, where our DFT code's match a calculation with all the electrons."}, "notes": ["A Bader charge is not an oxidation state: in a salt it's usually smaller, and in an alloy it also counts how the atoms share the space.", "Our own script averages the atoms' charges, and gives any maximum of the density on a bond between two like atoms of a non-metal or metalloid to those atoms.", "Electrons between the atoms, as in an electride, count as an atom's unless the density has a maximum there.", "The remaining notes are on the crystal's structure and ground state.", "r²SCAN puts the magnetic metals Cr, Fe and Co too low in energy beside many of their compounds, so one that has been made can seem unstable, most of all where that element is among its competing phases.", "r²SCAN can give a metal moments that are too large, or that the real one lacks, and can choose the wrong order."], "values": {"mean_charges_e": {"Ti": 1.46, "Cr": 0.62, "Al": -0.13, "C": -1.67}, "mean_basin_volumes_Å3": {"Ti": 9.7, "Cr": 11.2, "Al": 16.2, "C": 10.4}}, "structure": {"cell": {"a": 8.795, "b": 5.08, "c": 13.211, "beta": 102.93}, "sites": [["Ti", "8f", 0.05, 0.0823, 0.9037], ["Cr", "8f", 0.1098, 0.414, 0.08], ["Cr", "8f", 0.2245, 0.4173, 0.42], ["Al", "4e", 0, 0.523, 0.25], ["Al", "8f", 0.1967, 0.1126, 0.2502], ["C", "4c", 0.25, 0.25, 0], ["C", "8f", 0.0843, 0.2526, 0.5]], "relaxed_in": "r²SCAN", "starting_structure": "a calculated one from the Open Quantum Materials Database"}, "ground_state": {"method": "r²SCAN", "program": "our DFT code", "energy_above_hull_meV_per_atom": 68, "magnetic_order": "antiferromagnetic"}, "run_times": {"this_property": ["Our DFT code, r²SCAN single point with Bader charges (24 atoms, 300 k-points, spin-polarised): 2.6 min on 16 vCPUs (AMD EPYC)."]}}